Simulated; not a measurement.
{"formula": "Pb4V2O4(Se2O5)(SeO3)4", "space_group": "Fdd2", "property": "relaxed structure and ground state", "method": {"name": "r²SCAN+rVV10", "program": "dft", "spin_orbit_shift_from": {"band gap": "r²SCAN+rVV10+SOC", "formation energy": "r²SCAN+rVV10+SOC"}, "in_general": "The crystal is relaxed with density functional theory in a plane-wave PAW code, using r²SCAN+rVV10, with spin. That is r²SCAN, a meta-GGA functional, with the nonlocal rVV10 term for dispersion forces. DFT starts from a learned potential's guess (PET-MAD or PET-OMat) where that lies near the starting structure, and from the starting structure too where the guess goes far. A few collinear magnetic orders are tried wherever a moment survives, and the relaxation keeps the starting symmetry unless such an order lowers it. All this is at 0 K, for perfectly ordered crystals, without zero-point energy, spin–orbit coupling or a Hubbard U."}, "structure": {"cell": {"a": 12.246, "b": 24.546, "c": 12.897}, "sites": [["Pb", "16b", 0.1069, 0.2125, 0], ["Pb", "16b", 0.1182, 0.132, 0.7224], ["V", "16b", 0.1098, 0.1323, 0.2572], ["Se", "16b", 0.0983, 0.058, 0.9639], ["Se", "16b", 0.1086, 0.4517, 0.7263], ["Se", "16b", 0.1176, 0.0318, 0.5045], ["O", "8a", 0, 0, 0.4411], ["O", "16b", 0.0154, 0.4276, 0.5382], ["O", "16b", 0.027, 0.4058, 0.7922], ["O", "16b", 0.0455, 0.2103, 0.5669], ["O", "16b", 0.0474, 0.0567, 0.8415], ["O", "16b", 0.0559, 0.0586, 0.6098], ["O", "16b", 0.0622, 0.1688, 0.1614], ["O", "16b", 0.0664, 0.228, 0.8027], ["O", "16b", 0.07, 0.1568, 0.3975], ["O", "16b", 0.0723, 0.3296, 0.4614], ["O", "16b", 0.0843, 0.3687, 0.21]], "relaxed_in": "r²SCAN+rVV10", "starting_structure": "a measured one from the Crystallography Open Database", "before_relaxation": {"space_group": "Fdd2", "cell": {"a": 12.215, "b": 25.029, "c": 13.015}, "sites": [["Pb", "16b", 0.1076, 0.2117, 0], ["Pb", "16b", 0.1216, 0.1295, 0.722], ["V", "16b", 0.1074, 0.1321, 0.2568], ["Se", "16b", 0.0979, 0.0598, 0.9608], ["Se", "16b", 0.1096, 0.4501, 0.7256], ["Se", "16b", 0.118, 0.0287, 0.5089], ["O", "8a", 0, 0, 0.4459], ["O", "16b", 0.0154, 0.427, 0.5333], ["O", "16b", 0.0303, 0.4059, 0.7921], ["O", "16b", 0.0435, 0.2107, 0.5601], ["O", "16b", 0.0477, 0.0562, 0.8403], ["O", "16b", 0.0582, 0.0557, 0.6135], ["O", "16b", 0.0593, 0.1678, 0.1602], ["O", "16b", 0.0693, 0.2258, 0.8046], ["O", "16b", 0.0697, 0.1571, 0.3961], ["O", "16b", 0.0772, 0.3317, 0.4604], ["O", "16b", 0.0874, 0.3697, 0.2046]]}}, "values": {"volume_Å3_per_atom": 14.68, "density_g_per_cm3": 5.96, "formation_energy_eV_per_atom": -1.399, "cohesive_energy_eV_per_atom": 4.38, "band_gap_eV": 2.47, "least_direct_gap_eV": 2.49, "formation_energy_with_spin_orbit_eV_per_atom": -1.354, "band_gap_with_spin_orbit_eV": 2.44, "magnetic_order": "none"}, "measured": ["Measured at an unlisted temperature: a = 12.215 Å, b = 25.029 Å and c = 13.015 Å (Yeon et al., Inorganic Chemistry, 2011; COD 4327891). The relaxed volume is 2.6% smaller. In the measured cell, the relaxed fractional coordinates put every atom within 0.11 Å of its measured place."], "notes_on_the_results": {"notes": ["Relaxed Pb₄V₂O₄(Se₂O₅)(SeO₃)₄: space group Fdd2, 66 atoms in the primitive cell, 14.68 Å³ per atom, 5.96 g/cm³", "Neighbours: Pb1 has 7 O at 2.40 to 2.85 Å [2 more O at 3.08 to 3.16 Å]. Pb2 has 7 O at 2.44 to 2.92 Å [1 more O at 3.14 Å]. V has 5 O (2 at 1.63 to 1.65 and 3 at 1.93 to 1.97 Å, the nearest two 110° apart). Se1, Se2 and Se3 have 3 O at 1.67 to 1.83 Å [SeO₃ trigonal pyramid]. O1 has 2 Se at 1.83 Å (127° apart). O2 has 1 Se at 1.73 Å and 1 V at 1.93 Å (Se–O–V 130°). O3 and O9 have 1 Se at 1.73 to 1.74 Å, 1 V at 1.97 Å (Se–O–V 127 to 133°) and 1 Pb at 2.72 to 2.82 Å. O4 and O8 have 1 Se at 1.67 Å and 2 Pb at 2.62 to 2.92 Å. O5 has 1 Se at 1.70 Å and 3 Pb (1 at 2.55, 1 at 2.66 and 1 at 2.85 Å). O6 has 1 Se at 1.69 Å and 1 Pb at 2.44 Å (Se–O–Pb 129°). O7 and O10 have 1 V at 1.63 to 1.65 Å and 1 Pb at 2.40 to 2.48 Å (V–O–Pb 135 to 145°). O11 has 1 Se at 1.71 Å and 2 Pb at 2.47 and 2.49 Å. The shortest Pb–V distance is 3.82 Å and Pb–Pb 3.96 Å.", "DFT ends in this structure both from the starting structure and from a learned potential's guess.", "Formation energy: −1.399 eV per atom, from fcc Pb (space group Fm-3m), bcc V (space group Im-3m), trigonal Se (space group P3_121) and O₂ molecules.", "Magnetism: no moments survive from a start with parallel spins.", "Band gap (r²SCAN+rVV10): 2.47 eV, indirect, from Γ to a point near k = (0.58, 0, 0). The least direct gap is 2.49 eV, at Γ. Here k is in the reciprocal axes of the conventional cell.", "Band gap in r²SCAN+rVV10, with spin–orbit coupling: 2.44 eV, against 2.47 eV without it. With it the least direct gap is 2.46 eV.", "In r²SCAN+rVV10 the coupling raises the formation energy by 0.045 eV per atom, to −1.354."]}, "run_times": {"this_calculation": ["The learned potential PET-OMat, first guess at the structure, which DFT may not use (66 atoms): 19 s on 4 vCPUs (Intel Xeon).", "r²SCAN+rVV10 single point, 4 runs (66 atoms): from 14 s (9 k-points) to 75 s (45 k-points) on 16 vCPUs, summing to 2.8 min.", "r²SCAN+rVV10 relaxation, 2 runs (66 atoms, 9 k-points): 35 s (8 steps) and 60 s (10 steps) on 16 vCPUs.", "r²SCAN+rVV10 single point with band energies, 2 runs (66 atoms, 9 k-points): 37 s (bands at 11 k-points) and 66 s (bands at 42 k-points) on 16 vCPUs.", "r²SCAN+rVV10+SOC single point with band energies (66 atoms, 9 k-points, bands at 11 k-points): 1.7 min on 16 vCPUs (AMD EPYC).", "Together these used 2.1 vCPU-hours."]}}